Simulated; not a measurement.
{"series": "On α-AlF₃(11-20), one Al atom takes 1 of an anionic ligand in exchange for the surface's halide", "what_changes": "the ligand", "about": "These values are gathered from the members' own records, and the series may have further members that aren't given here. A pair of members is compared in the methods that have both. The methods disagree on it if two put it in opposite orders, each by more than any stated margin, and it's otherwise too close to tell if one is within that margin. Signs are counted likewise. A percentage is null where the mean size is within the margin. Agreement between methods doesn't show that they're right.", "quantities": [{"quantity": "the energy to take up the last ligand from its acid, in eV", "methods_and_checks": ["A model of a step in thermal atomic layer etching. Materials and reagents are varied systematically, so this pair needn't be a known or workable etch. Each value is the energy of its equation's right side less the left, so a large positive one is a very unfavourable step. What isn't in square brackets is a gas. Each gas is the one written molecule, though some would condense or form dimers, as those of Al and Ga do strongly. Plane-wave PAW DFT, with no zero-point terms. Learned potentials proposed the structures, r²SCAN+rVV10 converged them, and any other method is a single point on those. RPBE has no dispersion term, so can put a state that dispersion binds, as it does a large adsorbed molecule, far too high. This sort missed our check against the temperatures at which chlorosilanes and TiCl₄ begin to etch fluoride powders, which tests only an order. Over 17 cases, the energy of an atom's whole removal from one flat face in r²SCAN+rVV10 put 28 of 38 like pairs (74%) in the measured order, where the mark was 75% and chance gives 50%. Those cases rest on seven slabs, and no other ligand or sort of surface was tested. With two or more ligands on the atom, one search alone can miss a far lower form. "], "members": [{"member": "Br", "note": "[surface] + HBr → [Al with 1 Br] + HF.", "r²SCAN+rVV10": 0.27, "HSE06-D3(BJ)": 0.15, "rev-vdW-DF2": 0.29, "RPBE": 0.42, "ωB97M-V": 0.23}, {"member": "CH₃", "note": "[surface] + CH₄ → [Al with 1 CH₃] + HF.", "r²SCAN+rVV10": 1.88, "HSE06-D3(BJ)": 1.72, "rev-vdW-DF2": 1.75, "RPBE": 1.84, "ωB97M-V": 1.78}, {"member": "Cl", "note": "[surface] + HCl → [Al with 1 Cl] + HF.", "r²SCAN+rVV10": 0.27, "HSE06-D3(BJ)": 0.18, "rev-vdW-DF2": 0.28, "RPBE": 0.37, "ωB97M-V": 0.24}, {"member": "C₂H₅", "note": "[surface] + C₂H₆ → [Al with 1 C₂H₅] + HF.", "r²SCAN+rVV10": 1.88, "HSE06-D3(BJ)": 1.74, "rev-vdW-DF2": 1.77, "RPBE": 2.05, "ωB97M-V": 1.78}, {"member": "H", "note": "[surface] + H₂ → [Al with 1 H] + HF.", "r²SCAN+rVV10": 1.78, "HSE06-D3(BJ)": 1.56, "rev-vdW-DF2": 1.63, "RPBE": 1.5, "ωB97M-V": 1.64}, {"member": "HCOO", "note": "[surface] + HCOOH → [Al with 1 HCOO] + HF.", "r²SCAN+rVV10": -0.91, "HSE06-D3(BJ)": -0.85, "rev-vdW-DF2": -0.77, "RPBE": -0.34, "ωB97M-V": -0.93}, {"member": "I", "note": "[surface] + HI → [Al with 1 I] + HF.", "r²SCAN+rVV10": 0.36, "HSE06-D3(BJ)": 0.18, "rev-vdW-DF2": 0.38, "RPBE": 0.57, "ωB97M-V": 0.31}, {"member": "Me₂amd", "note": "[surface] + H(Me₂amd) → [Al with 1 Me₂amd] + HF. Me₂amd is N,N'-dimethylacetamidinate.", "r²SCAN+rVV10": -0.91, "HSE06-D3(BJ)": -0.9, "rev-vdW-DF2": -0.78, "RPBE": 0.09, "ωB97M-V": -0.96}, {"member": "NMe₂", "note": "[surface] + HNMe₂ → [Al with 1 NMe₂] + HF. NMe₂ is dimethylamide.", "r²SCAN+rVV10": 0.68, "HSE06-D3(BJ)": 0.63, "rev-vdW-DF2": 0.62, "RPBE": 1.17, "ωB97M-V": 0.6}, {"member": "acac", "note": "[surface] + Hacac → [Al with 1 acac] + HF. acac is acetylacetonate.", "r²SCAN+rVV10": -1.51, "HSE06-D3(BJ)": -1.51, "rev-vdW-DF2": -1.31, "RPBE": -0.62, "ωB97M-V": -1.58}, {"member": "hfac", "note": "[surface] + Hhfac → [Al with 1 hfac] + HF. hfac is hexafluoroacetylacetonate.", "r²SCAN+rVV10": -1.33, "HSE06-D3(BJ)": -1.12, "rev-vdW-DF2": -1.0, "RPBE": -0.04, "ωB97M-V": -1.32}], "agreement": {"margin": 0.03, "all methods but RPBE": {"on_each_member's_sign": {"agree": 11, "disagree": 0}, "on_each_pair's_order": {"agree": 50, "disagree": 0, "too_close_to_tell": 5}}, "all methods": {"on_each_member's_sign": {"agree": 10, "disagree": 1}, "on_each_pair's_order": {"agree": 49, "disagree": 2, "too_close_to_tell": 4}}, "HSE06-D3(BJ) against r²SCAN+rVV10": {"on_each_member's_sign": {"agree": 11, "disagree": 0}, "on_each_pair's_order": {"agree": 50, "disagree": 0, "too_close_to_tell": 5}, "mean_difference": -0.0618, "mean_absolute_difference_as_percent_of_the_mean_size": 10.5, "mean_absolute_difference_in_changes_between_members_as_percent_of_their_mean_size": 9.7}, "rev-vdW-DF2 against r²SCAN+rVV10": {"on_each_member's_sign": {"agree": 11, "disagree": 0}, "on_each_pair's_order": {"agree": 52, "disagree": 0, "too_close_to_tell": 3}, "mean_difference": 0.0364, "mean_absolute_difference_as_percent_of_the_mean_size": 11.0, "mean_absolute_difference_in_changes_between_members_as_percent_of_their_mean_size": 11.8}, "ωB97M-V against r²SCAN+rVV10": {"on_each_member's_sign": {"agree": 11, "disagree": 0}, "on_each_pair's_order": {"agree": 52, "disagree": 0, "too_close_to_tell": 3}, "mean_difference": -0.0609, "mean_absolute_difference_as_percent_of_the_mean_size": 5.9, "mean_absolute_difference_in_changes_between_members_as_percent_of_their_mean_size": 3.4}, "RPBE against r²SCAN+rVV10": {"on_each_member's_sign": {"agree": 10, "disagree": 1}, "on_each_pair's_order": {"agree": 51, "disagree": 1, "too_close_to_tell": 3}, "mean_difference": 0.414, "mean_absolute_difference_as_percent_of_the_mean_size": 44.1, "mean_absolute_difference_in_changes_between_members_as_percent_of_their_mean_size": 37.8}}}, {"quantity": "the energy for the atom to leave with its ligands, in eV", "methods_and_checks": ["A model of a step in thermal atomic layer etching. Materials and reagents are varied systematically, so this pair needn't be a known or workable etch. Each value is the energy of its equation's right side less the left, so a large positive one is a very unfavourable step. What isn't in square brackets is a gas. Each gas is the one written molecule, though some would condense or form dimers, as those of Al and Ga do strongly. Plane-wave PAW DFT, with no zero-point terms. Learned potentials proposed the structures, r²SCAN+rVV10 converged them, and any other method is a single point on those. RPBE has no dispersion term, so can put a state that dispersion binds, as it does a large adsorbed molecule, far too high. This sort missed our check against the temperatures at which chlorosilanes and TiCl₄ begin to etch fluoride powders, which tests only an order. Over 17 cases, the energy of an atom's whole removal from one flat face in r²SCAN+rVV10 put 28 of 38 like pairs (74%) in the measured order, where the mark was 75% and chance gives 50%. Those cases rest on seven slabs, and no other ligand or sort of surface was tested. With two or more ligands on the atom, one search alone can miss a far lower form. "], "members": [{"member": "Br", "note": "[Al with 1 Br] → [vacancy] + AlF₂Br. In r²SCAN+rVV10 the vacancy can heal by 0.9 eV.", "r²SCAN+rVV10": 4.22, "HSE06-D3(BJ)": 3.9, "rev-vdW-DF2": 3.48, "RPBE": 2.0, "ωB97M-V": 4.04}, {"member": "CH₃", "note": "[Al with 1 CH₃] → [vacancy] + AlF₂(CH₃). In r²SCAN+rVV10 the vacancy can heal by 0.9 eV.", "r²SCAN+rVV10": 4.17, "HSE06-D3(BJ)": 3.82, "rev-vdW-DF2": 3.44, "RPBE": 2.02, "ωB97M-V": 3.97}, {"member": "Cl", "note": "[Al with 1 Cl] → [vacancy] + AlF₂Cl. In r²SCAN+rVV10 the vacancy can heal by 0.9 eV.", "r²SCAN+rVV10": 4.22, "HSE06-D3(BJ)": 3.88, "rev-vdW-DF2": 3.48, "RPBE": 2.06, "ωB97M-V": 4.03}, {"member": "C₂H₅", "note": "[Al with 1 C₂H₅] → [vacancy] + AlF₂(C₂H₅). In r²SCAN+rVV10 the vacancy can heal by 0.9 eV.", "r²SCAN+rVV10": 4.26, "HSE06-D3(BJ)": 3.9, "rev-vdW-DF2": 3.51, "RPBE": 1.93, "ωB97M-V": 4.07}, {"member": "H", "note": "[Al with 1 H] → [vacancy] + AlHF₂. In r²SCAN+rVV10 the vacancy can heal by 0.9 eV.", "r²SCAN+rVV10": 4.13, "HSE06-D3(BJ)": 3.79, "rev-vdW-DF2": 3.41, "RPBE": 2.16, "ωB97M-V": 3.92}, {"member": "HCOO", "note": "[Al with 1 HCOO] → [vacancy] + AlF₂(HCOO). In r²SCAN+rVV10 the vacancy can heal by 0.9 eV.", "r²SCAN+rVV10": 4.83, "HSE06-D3(BJ)": 4.41, "rev-vdW-DF2": 4.03, "RPBE": 2.4, "ωB97M-V": 4.65}, {"member": "I", "note": "[Al with 1 I] → [vacancy] + AlF₂I. In r²SCAN+rVV10 the vacancy can heal by 0.9 eV.", "r²SCAN+rVV10": 4.24, "HSE06-D3(BJ)": 3.94, "rev-vdW-DF2": 3.49, "RPBE": 1.94, "ωB97M-V": 4.07}, {"member": "Me₂amd", "note": "[Al with 1 Me₂amd] → [vacancy] + AlF₂(Me₂amd). In r²SCAN+rVV10 the vacancy can heal by 0.9 eV.", "r²SCAN+rVV10": 4.78, "HSE06-D3(BJ)": 4.33, "rev-vdW-DF2": 3.95, "RPBE": 1.89, "ωB97M-V": 4.62}, {"member": "NMe₂", "note": "[Al with 1 NMe₂] → [vacancy] + AlF₂(NMe₂). In r²SCAN+rVV10 the vacancy can heal by 0.9 eV.", "r²SCAN+rVV10": 4.5, "HSE06-D3(BJ)": 4.1, "rev-vdW-DF2": 3.75, "RPBE": 1.98, "ωB97M-V": 4.32}, {"member": "acac", "note": "[Al with 1 acac] → [vacancy] + AlF₂(acac). In r²SCAN+rVV10 the vacancy can heal by 0.9 eV.", "r²SCAN+rVV10": 4.59, "HSE06-D3(BJ)": 4.23, "rev-vdW-DF2": 3.79, "RPBE": 1.97, "ωB97M-V": 4.42}, {"member": "hfac", "note": "[Al with 1 hfac] → [vacancy] + AlF₂(hfac). In r²SCAN+rVV10 the vacancy can heal by 0.9 eV.", "r²SCAN+rVV10": 4.66, "HSE06-D3(BJ)": 4.1, "rev-vdW-DF2": 3.72, "RPBE": 1.62, "ωB97M-V": 4.44}], "agreement": {"margin": 0.03, "all methods but RPBE": {"on_each_member's_sign": {"agree": 11, "disagree": 0}, "on_each_pair's_order": {"agree": 45, "disagree": 1, "too_close_to_tell": 9}}, "all methods": {"on_each_member's_sign": {"agree": 11, "disagree": 0}, "on_each_pair's_order": {"agree": 14, "disagree": 33, "too_close_to_tell": 8}}, "HSE06-D3(BJ) against r²SCAN+rVV10": {"on_each_member's_sign": {"agree": 11, "disagree": 0}, "on_each_pair's_order": {"agree": 46, "disagree": 1, "too_close_to_tell": 8}, "mean_difference": -0.382, "mean_absolute_difference_as_percent_of_the_mean_size": 8.6, "mean_absolute_difference_in_changes_between_members_as_percent_of_their_mean_size": 26.5}, "rev-vdW-DF2 against r²SCAN+rVV10": {"on_each_member's_sign": {"agree": 11, "disagree": 0}, "on_each_pair's_order": {"agree": 46, "disagree": 1, "too_close_to_tell": 8}, "mean_difference": -0.777, "mean_absolute_difference_as_percent_of_the_mean_size": 17.6, "mean_absolute_difference_in_changes_between_members_as_percent_of_their_mean_size": 21.8}, "ωB97M-V against r²SCAN+rVV10": {"on_each_member's_sign": {"agree": 11, "disagree": 0}, "on_each_pair's_order": {"agree": 48, "disagree": 0, "too_close_to_tell": 7}, "mean_difference": -0.186, "mean_absolute_difference_as_percent_of_the_mean_size": 4.2, "mean_absolute_difference_in_changes_between_members_as_percent_of_their_mean_size": 7.0}, "RPBE against r²SCAN+rVV10": {"on_each_member's_sign": {"agree": 11, "disagree": 0}, "on_each_pair's_order": {"agree": 15, "disagree": 31, "too_close_to_tell": 9}, "mean_difference": -2.42, "mean_absolute_difference_as_percent_of_the_mean_size": 54.8, "mean_absolute_difference_in_changes_between_members_as_percent_of_their_mean_size": 126.2}}}, {"quantity": "the energy of the whole removal from this site, in eV", "methods_and_checks": ["A model of a step in thermal atomic layer etching. Materials and reagents are varied systematically, so this pair needn't be a known or workable etch. Each value is the energy of its equation's right side less the left, so a large positive one is a very unfavourable step. What isn't in square brackets is a gas. Each gas is the one written molecule, though some would condense or form dimers, as those of Al and Ga do strongly. Plane-wave PAW DFT, with no zero-point terms. Learned potentials proposed the structures, r²SCAN+rVV10 converged them, and any other method is a single point on those. RPBE has no dispersion term, so can put a state that dispersion binds, as it does a large adsorbed molecule, far too high. This sort missed our check against the temperatures at which chlorosilanes and TiCl₄ begin to etch fluoride powders, which tests only an order. Over 17 cases, the energy of an atom's whole removal from one flat face in r²SCAN+rVV10 put 28 of 38 like pairs (74%) in the measured order, where the mark was 75% and chance gives 50%. Those cases rest on seven slabs, and no other ligand or sort of surface was tested. With two or more ligands on the atom, one search alone can miss a far lower form. "], "members": [{"member": "Br", "note": "[surface] + HBr → [vacancy] + AlF₂Br + HF. In r²SCAN+rVV10 the vacancy can heal by 0.9 eV.", "r²SCAN+rVV10": 4.5, "HSE06-D3(BJ)": 4.05, "rev-vdW-DF2": 3.77, "RPBE": 2.42, "ωB97M-V": 4.27}, {"member": "CH₃", "note": "[surface] + CH₄ → [vacancy] + AlF₂(CH₃) + HF. In r²SCAN+rVV10 the vacancy can heal by 0.9 eV.", "r²SCAN+rVV10": 6.05, "HSE06-D3(BJ)": 5.54, "rev-vdW-DF2": 5.19, "RPBE": 3.87, "ωB97M-V": 5.75}, {"member": "Cl", "note": "[surface] + HCl → [vacancy] + AlF₂Cl + HF. In r²SCAN+rVV10 the vacancy can heal by 0.9 eV.", "r²SCAN+rVV10": 4.49, "HSE06-D3(BJ)": 4.06, "rev-vdW-DF2": 3.76, "RPBE": 2.43, "ωB97M-V": 4.27}, {"member": "C₂H₅", "note": "[surface] + C₂H₆ → [vacancy] + AlF₂(C₂H₅) + HF. In r²SCAN+rVV10 the vacancy can heal by 0.9 eV.", "r²SCAN+rVV10": 6.15, "HSE06-D3(BJ)": 5.64, "rev-vdW-DF2": 5.28, "RPBE": 3.98, "ωB97M-V": 5.85}, {"member": "H", "note": "[surface] + H₂ → [vacancy] + AlHF₂ + HF. In r²SCAN+rVV10 the vacancy can heal by 0.9 eV.", "r²SCAN+rVV10": 5.9, "HSE06-D3(BJ)": 5.35, "rev-vdW-DF2": 5.04, "RPBE": 3.66, "ωB97M-V": 5.57}, {"member": "HCOO", "note": "[surface] + HCOOH → [vacancy] + AlF₂(HCOO) + HF. In r²SCAN+rVV10 the vacancy can heal by 0.9 eV.", "r²SCAN+rVV10": 3.92, "HSE06-D3(BJ)": 3.56, "rev-vdW-DF2": 3.26, "RPBE": 2.06, "ωB97M-V": 3.72}, {"member": "I", "note": "[surface] + HI → [vacancy] + AlF₂I + HF. In r²SCAN+rVV10 the vacancy can heal by 0.9 eV.", "r²SCAN+rVV10": 4.6, "HSE06-D3(BJ)": 4.12, "rev-vdW-DF2": 3.87, "RPBE": 2.51, "ωB97M-V": 4.38}, {"member": "Me₂amd", "note": "[surface] + H(Me₂amd) → [vacancy] + AlF₂(Me₂amd) + HF. In r²SCAN+rVV10 the vacancy can heal by 0.9 eV.", "r²SCAN+rVV10": 3.87, "HSE06-D3(BJ)": 3.43, "rev-vdW-DF2": 3.16, "RPBE": 1.98, "ωB97M-V": 3.66}, {"member": "NMe₂", "note": "[surface] + HNMe₂ → [vacancy] + AlF₂(NMe₂) + HF. In r²SCAN+rVV10 the vacancy can heal by 0.9 eV.", "r²SCAN+rVV10": 5.17, "HSE06-D3(BJ)": 4.74, "rev-vdW-DF2": 4.37, "RPBE": 3.16, "ωB97M-V": 4.92}, {"member": "acac", "note": "[surface] + Hacac → [vacancy] + AlF₂(acac) + HF. In r²SCAN+rVV10 the vacancy can heal by 0.9 eV.", "r²SCAN+rVV10": 3.09, "HSE06-D3(BJ)": 2.72, "rev-vdW-DF2": 2.48, "RPBE": 1.35, "ωB97M-V": 2.84}, {"member": "hfac", "note": "[surface] + Hhfac → [vacancy] + AlF₂(hfac) + HF. In r²SCAN+rVV10 the vacancy can heal by 0.9 eV.", "r²SCAN+rVV10": 3.33, "HSE06-D3(BJ)": 2.97, "rev-vdW-DF2": 2.72, "RPBE": 1.58, "ωB97M-V": 3.12}], "agreement": {"margin": 0.03, "all methods but RPBE": {"on_each_member's_sign": {"agree": 11, "disagree": 0}, "on_each_pair's_order": {"agree": 54, "disagree": 0, "too_close_to_tell": 1}}, "all methods": {"on_each_member's_sign": {"agree": 11, "disagree": 0}, "on_each_pair's_order": {"agree": 54, "disagree": 0, "too_close_to_tell": 1}}, "HSE06-D3(BJ) against r²SCAN+rVV10": {"on_each_member's_sign": {"agree": 11, "disagree": 0}, "on_each_pair's_order": {"agree": 54, "disagree": 0, "too_close_to_tell": 1}, "mean_difference": -0.445, "mean_absolute_difference_as_percent_of_the_mean_size": 9.6, "mean_absolute_difference_in_changes_between_members_as_percent_of_their_mean_size": 6.0}, "rev-vdW-DF2 against r²SCAN+rVV10": {"on_each_member's_sign": {"agree": 11, "disagree": 0}, "on_each_pair's_order": {"agree": 54, "disagree": 0, "too_close_to_tell": 1}, "mean_difference": -0.743, "mean_absolute_difference_as_percent_of_the_mean_size": 16.0, "mean_absolute_difference_in_changes_between_members_as_percent_of_their_mean_size": 8.8}, "ωB97M-V against r²SCAN+rVV10": {"on_each_member's_sign": {"agree": 11, "disagree": 0}, "on_each_pair's_order": {"agree": 54, "disagree": 0, "too_close_to_tell": 1}, "mean_difference": -0.247, "mean_absolute_difference_as_percent_of_the_mean_size": 5.3, "mean_absolute_difference_in_changes_between_members_as_percent_of_their_mean_size": 3.9}, "RPBE against r²SCAN+rVV10": {"on_each_member's_sign": {"agree": 11, "disagree": 0}, "on_each_pair's_order": {"agree": 54, "disagree": 0, "too_close_to_tell": 1}, "mean_difference": -2.01, "mean_absolute_difference_as_percent_of_the_mean_size": 43.2, "mean_absolute_difference_in_changes_between_members_as_percent_of_their_mean_size": 16.1}}}, {"quantity": "the energy of the whole removal from the bulk crystal, in eV", "methods_and_checks": ["A model of a step in thermal atomic layer etching. Materials and reagents are varied systematically, so this pair needn't be a known or workable etch. Each value is the energy of its equation's right side less the left, so a large positive one is a very unfavourable step. What isn't in square brackets is a gas. Each gas is the one written molecule, though some would condense or form dimers, as those of Al and Ga do strongly. Plane-wave PAW DFT, with no zero-point terms. Learned potentials proposed the structures, r²SCAN+rVV10 converged them, and any other method is a single point on those. RPBE has no dispersion term, so can put a state that dispersion binds, as it does a large adsorbed molecule, far too high. This sort missed our check against the temperatures at which chlorosilanes and TiCl₄ begin to etch fluoride powders, which tests only an order. Over 17 cases, the energy of an atom's whole removal from one flat face in r²SCAN+rVV10 put 28 of 38 like pairs (74%) in the measured order, where the mark was 75% and chance gives 50%. Those cases rest on seven slabs, and no other ligand or sort of surface was tested. With two or more ligands on the atom, one search alone can miss a far lower form. "], "members": [{"member": "Br", "note": "[Al's share of the crystal] + HBr → AlF₂Br + HF.", "r²SCAN+rVV10": 3.65, "HSE06-D3(BJ)": 3.28, "rev-vdW-DF2": 3.07, "RPBE": 2.0, "ωB97M-V": 3.47}, {"member": "CH₃", "note": "[Al's share of the crystal] + CH₄ → AlF₂(CH₃) + HF.", "r²SCAN+rVV10": 5.2, "HSE06-D3(BJ)": 4.77, "rev-vdW-DF2": 4.5, "RPBE": 3.44, "ωB97M-V": 4.95}, {"member": "Cl", "note": "[Al's share of the crystal] + HCl → AlF₂Cl + HF.", "r²SCAN+rVV10": 3.64, "HSE06-D3(BJ)": 3.29, "rev-vdW-DF2": 3.07, "RPBE": 2.01, "ωB97M-V": 3.46}, {"member": "C₂H₅", "note": "[Al's share of the crystal] + C₂H₆ → AlF₂(C₂H₅) + HF.", "r²SCAN+rVV10": 5.3, "HSE06-D3(BJ)": 4.87, "rev-vdW-DF2": 4.59, "RPBE": 3.56, "ωB97M-V": 5.05}, {"member": "H", "note": "[Al's share of the crystal] + H₂ → AlHF₂ + HF.", "r²SCAN+rVV10": 5.05, "HSE06-D3(BJ)": 4.58, "rev-vdW-DF2": 4.35, "RPBE": 3.24, "ωB97M-V": 4.76}, {"member": "HCOO", "note": "[Al's share of the crystal] + HCOOH → AlF₂(HCOO) + HF.", "r²SCAN+rVV10": 3.08, "HSE06-D3(BJ)": 2.79, "rev-vdW-DF2": 2.57, "RPBE": 1.64, "ωB97M-V": 2.92}, {"member": "I", "note": "[Al's share of the crystal] + HI → AlF₂I + HF.", "r²SCAN+rVV10": 3.75, "HSE06-D3(BJ)": 3.35, "rev-vdW-DF2": 3.18, "RPBE": 2.09, "ωB97M-V": 3.58}, {"member": "Me₂amd", "note": "[Al's share of the crystal] + H(Me₂amd) → AlF₂(Me₂amd) + HF.", "r²SCAN+rVV10": 3.02, "HSE06-D3(BJ)": 2.66, "rev-vdW-DF2": 2.47, "RPBE": 1.56, "ωB97M-V": 2.86}, {"member": "NMe₂", "note": "[Al's share of the crystal] + HNMe₂ → AlF₂(NMe₂) + HF.", "r²SCAN+rVV10": 4.32, "HSE06-D3(BJ)": 3.97, "rev-vdW-DF2": 3.67, "RPBE": 2.73, "ωB97M-V": 4.12}, {"member": "acac", "note": "[Al's share of the crystal] + Hacac → AlF₂(acac) + HF.", "r²SCAN+rVV10": 2.24, "HSE06-D3(BJ)": 1.94, "rev-vdW-DF2": 1.79, "RPBE": 0.92, "ωB97M-V": 2.04}, {"member": "hfac", "note": "[Al's share of the crystal] + Hhfac → AlF₂(hfac) + HF.", "r²SCAN+rVV10": 2.48, "HSE06-D3(BJ)": 2.2, "rev-vdW-DF2": 2.03, "RPBE": 1.16, "ωB97M-V": 2.32}], "agreement": {"margin": 0.03, "all methods but RPBE": {"on_each_member's_sign": {"agree": 11, "disagree": 0}, "on_each_pair's_order": {"agree": 54, "disagree": 0, "too_close_to_tell": 1}}, "all methods": {"on_each_member's_sign": {"agree": 11, "disagree": 0}, "on_each_pair's_order": {"agree": 54, "disagree": 0, "too_close_to_tell": 1}}, "HSE06-D3(BJ) against r²SCAN+rVV10": {"on_each_member's_sign": {"agree": 11, "disagree": 0}, "on_each_pair's_order": {"agree": 54, "disagree": 0, "too_close_to_tell": 1}, "mean_difference": -0.366, "mean_absolute_difference_as_percent_of_the_mean_size": 9.7, "mean_absolute_difference_in_changes_between_members_as_percent_of_their_mean_size": 5.8}, "rev-vdW-DF2 against r²SCAN+rVV10": {"on_each_member's_sign": {"agree": 11, "disagree": 0}, "on_each_pair's_order": {"agree": 54, "disagree": 0, "too_close_to_tell": 1}, "mean_difference": -0.585, "mean_absolute_difference_as_percent_of_the_mean_size": 15.4, "mean_absolute_difference_in_changes_between_members_as_percent_of_their_mean_size": 8.8}, "ωB97M-V against r²SCAN+rVV10": {"on_each_member's_sign": {"agree": 11, "disagree": 0}, "on_each_pair's_order": {"agree": 54, "disagree": 0, "too_close_to_tell": 1}, "mean_difference": -0.2, "mean_absolute_difference_as_percent_of_the_mean_size": 5.3, "mean_absolute_difference_in_changes_between_members_as_percent_of_their_mean_size": 3.9}, "RPBE against r²SCAN+rVV10": {"on_each_member's_sign": {"agree": 11, "disagree": 0}, "on_each_pair's_order": {"agree": 54, "disagree": 0, "too_close_to_tell": 1}, "mean_difference": -1.58, "mean_absolute_difference_as_percent_of_the_mean_size": 41.6, "mean_absolute_difference_in_changes_between_members_as_percent_of_their_mean_size": 16.0}}}]}